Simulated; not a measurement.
{"formula": "Nd3Tl", "space_group": "Pm-3m", "property": "plasma frequency and Fermi velocity", "method": {"name": "r²SCAN", "program": "Our DFT code and BoltzTraP2 26.3.1", "known_error": "In our tests on 28 metals, its plasma frequencies missed the measured ones by 13% in the median and were mostly too high, most of all in the magnets Fe and FeSn, at 1.7 and 2.6 times the measured."}, "notes": ["BoltzTraP2 interpolated the bands from 84 irreducible k-points. The sums over the Fermi surface are at 300 K, without spin–orbit coupling. The plasma frequency is Drude's, unscreened. All electrons are taken to have one mean free path λ, which isn't calculated. Correlations that make electrons heavier are left out.", "These are the figures of the magnetic order that is given, and can change much with that order.", "The remaining notes are on the crystal's structure and ground state.", "Nd is calculated as trivalent, with its 4f electrons held in the core, so their moment and levels are left out. Its PAW file is pslibrary's, regenerated with an added f projector that was set by agreement with VASP.", "The ground state's values with spin–orbit coupling are our DFT code's without it, plus the changes that VASP finds in r²SCAN, since our DFT code can't add it with our PAW files that hold 4f electrons in the core."], "caution": "The crystal's structure or ground state is in some doubt; see the notes after the results.", "structure": {"cell": {"a": 4.988}, "sites": [["Nd", "3c", 0, 0.5, 0.5], ["Tl", "1a", 0, 0, 0]], "relaxed_in": "r²SCAN", "starting_structure": "a measured one from the Crystallography Open Database"}, "values": {"plasma_frequency_eV": 3.01, "rms_fermi_velocity_1e5_m_per_s": 3.46, "resistivity_times_mean_free_path_1e-16_ohm_m2": 20.5, "spin_polarisation_of_current_percent": 7}, "ground_state": {"method": "r²SCAN", "program": "our DFT code", "energy_above_hull_meV_per_atom": 11, "magnetic_order_without_4f_moments": "ferromagnetic", "kind_of_order_is_decided_in_this_method": false}, "notes_on_the_results": {"notes": ["The mean plasma frequency is 2.20 eV for the majority spin and 2.05 eV for the minority spin, which add in squares. In these sums the two spins have 0.45 and 0.45 states per eV and atom, with root-mean-square velocities of 3.60 and 3.32 × 10⁵ m/s. With one relaxation time, the current's spin polarisation is 7%, in favour of the majority spin.", "The remaining notes are on the crystal's structure and ground state.", "Only estimates put some other structures of this formula higher, so one may still be lower. They rest partly on a stored DFT result in VASP's r²SCAN, shifted by a fit to the scale of our DFT code's r²SCAN, and partly on a structure that a learned potential relaxed, and DFT didn't.", "The magnetic order is undecided, since the lowest states are too close to rank with confidence. DFT often gives a metal weak moments, outside its 4f shells, that the real one lacks, so this one's may not be real."]}, "run_times": {"this_property": ["Our DFT code, r²SCAN single point with band energies, 2 runs (4 atoms, 2,048 k-points, spin-polarised): 24 s (bands at 40 k-points) and 27 s (bands at 84 k-points) on 4 vCPUs (AMD EPYC).", "Our DFT code, r²SCAN single point with band energies (4 atoms, 2,048 k-points, bands at 320 k-points, spin-polarised): 11 s on 16 vCPUs (AMD EPYC).", "BoltzTraP2, band interpolation and Boltzmann transport, 2 runs (4 atoms, 8 bands): 6 s (40 irreducible k-points) and 6 s (84 irreducible k-points) on 4 vCPUs (AMD EPYC).", "Together these used 7.1 vCPU-minutes."]}}